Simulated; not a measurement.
{"formula": "CdGa4Sb4Se", "space_group": "R3m", "property": "Pockels effect", "method": {"name": "r²SCAN perturbation theory for χ⁽²⁾, the Raman tensors and the Born charges, and r²SCAN+rVV10 finite displacements for the vibrations at Γ, in a clamped cell at 0 K and at low optical frequency", "program": "The DFT code, with our own scripts for combining those by Veithen, Gonze and Ghosez's formula", "known_error": "The error of these figures isn't known, since our tests against measurement counted no such run."}, "notes": ["If spin–orbit coupling, which this response leaves out, makes the real gap narrower than r²SCAN's is without it, the electrons' response is probably larger, and if it closes or inverts the gap these values don't hold.", "The remaining notes are on the crystal's structure and ground state.", "The ground state's two gaps alone don't show whether spin–orbit coupling has inverted the bands.", "With spin–orbit coupling a gap in r²SCAN+rVV10 is usually too narrow, unless the bands are inverted, so it needn't be nearer the real one than the gap without."], "caution": "Some of these results are doubtful; see the notes after them.", "values": {"largest_r_pm_per_V": null, "largest_n3r_pm_per_V": null, "largest_n3r_over_the_permittivity_along_the_field_pm_per_V": null}, "structure": {"cell": {"a": 4.312, "c": 53.007}, "sites": [["Cd", "3a", 0, 0, 0], ["Ga", "3a", 0, 0, 0.1981], ["Ga", "3a", 0, 0, 0.3986], ["Ga", "3a", 0, 0, 0.5979], ["Ga", "3a", 0, 0, 0.7982], ["Sb", "3a", 0, 0, 0.1481], ["Sb", "3a", 0, 0, 0.5479], ["Sb", "3a", 0, 0, 0.7481], ["Sb", "3a", 0, 0, 0.9478], ["Se", "3a", 0, 0, 0.3526]], "relaxed_in": "r²SCAN+rVV10", "starting_structure": "a calculated one, made by putting other elements into a structure from the Materials Project or the Crystallography Open Database and relaxing it with the learned potential PET-OMat"}, "ground_state": {"method": "r²SCAN+rVV10", "program": "dft", "energy_above_hull_meV_per_atom": 7, "magnetic_order": "none"}, "notes_on_the_results": {"notes": ["This run failed a check, so its figures are only in these notes, as calculated, and aren't given as values. In r²SCAN+rVV10 the least direct gap is only 0.46 eV, under our limit of 0.7 eV, below which a response of third order depends strongly on the gap, and may not be converged.", "The electrons' response keeps r²SCAN's own gap, which is about 0.5 eV on its k-mesh, though a mesh can miss the band edges. The cell is clamped, as above its acoustic resonances, so the part that a piezoelectric strain adds is left out.", "r in pm/V, with its electrons' and its ions' parts in brackets, and x along a and z along c: r₃₃ = +4.87 (+6.59, −1.72), r₂₂ = −4.25 (−5.32, +1.07), r₅₁ = −2.18 (−2.61, +0.43), r₁₃ = −2.13 (−2.40, +0.27), and symmetry gives the rest.", "The largest coefficient for any polarisation of the light and direction of the field is 5.33 pm/V, for light polarised at θ = 73° from z and φ = −30° from x, and a field at θ = 74° from z and φ = −30° from x. The clamped permittivity along that field is 15.2.", "Of that coefficient, taken as positive, the electrons give +6.53 pm/V and the ions −1.19. The ions' largest parts come from the vibrations at 228 cm⁻¹ (−1.00 pm/V, with its kinetic energy 63% on Ga and 37% on Sb) and 224 cm⁻¹ (−0.24 pm/V, with 63% on Ga and 37% on Sb).", "The electrons' refractive index n at low frequency is 3.680 for light polarised across c and 3.530 along it. A field E changes the refractive index n by −n³rE/2.", "The product n³r reaches 263 pm/V, for about the same light and field as r.", "The ratio of n³r to the clamped permittivity along the field reaches 17.4 pm/V, for about the same light and field as r.", "The remaining notes are on the crystal's structure and ground state.", "In r²SCAN+rVV10, a gap as narrow as this crystal's is often half the real one, or less."]}, "run_times": {"this_property": ["r²SCAN DFPT Raman tensors and χ⁽²⁾ with their ground state (10 atoms, 49 k-points, 784-point k-mesh for the density and further k-points of its own for the field's response): 45 min on 16 vCPUs (AMD EPYC).", "r²SCAN+rVV10 finite-difference Γ-point phonons with their ground state (10 atoms, 169 k-points): 7.6 min on 4 vCPUs (Intel Xeon 6975P-C).", "r²SCAN DFPT permittivity and Born charges with their ground state (10 atoms, 169 k-points, 1,352-point k-mesh for the density and further k-points of its own for the field's response): 5.6 min on 16 vCPUs (AMD EPYC).", "Together these used 14 vCPU-hours."]}}